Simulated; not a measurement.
{"formula": "V(SO4)F3", "space_group": "Pbcn", "property": "spin–orbit splittings at the band edges", "method": {"name": "r²SCAN with spin–orbit coupling", "program": "dft", "known_error": "In our tests on 11 semiconductors with no atom heavier than tellurium, r²SCAN's split-off energies were typically 5% under the measured ones (in Carrier and Wei, arXiv:cond-mat/0403409), while its gaps are usually too narrow, and its spin splittings have had only one test against measurement (Sakano et al., arXiv:1205.3005)."}, "notes": ["The bands, and so the gap, were made self-consistent with spin–orbit coupling, with no atom moved.", "The crystal has an inversion, which with time reversal keeps every level twofold, so no band's spins are split.", "Coordinates of k are in the reciprocal axes of the conventional cell."], "caution": "The crystal's structure or ground state is in some doubt; see the notes after the results.", "values": {"r²SCAN_gap_without_the_coupling_eV": 1.04, "r²SCAN_gap_with_the_coupling_eV": 1.04, "valence_top_at": "Γ", "conduction_bottom_at": "near k = (0.03, 0.47, 0.01)", "valence_spin_splitting_meV": 0, "valence_spin_splitting_coefficient_α_eV_Å": 0, "conduction_spin_splitting_meV": 0, "conduction_spin_splitting_coefficient_α_eV_Å": 0}, "structure": {"cell": {"a": 10.364, "b": 7.034, "c": 7.043}, "sites": [["V", "4a", 0, 0, 0], ["S", "4c", 0, 0.3672, 0.25], ["O", "8d", 0.059, 0.2211, 0.1049], ["O", "8d", 0.1037, 0.4661, 0.3372], ["F", "4c", 0, 0.8909, 0.25], ["F", "8d", 0.1572, 0.0737, 0.4654]], "relaxed_in": "r²SCAN+rVV10", "starting_structure": "a calculated one from the Alexandria database"}, "ground_state": {"method": "r²SCAN+rVV10", "program": "dft", "energy_above_hull_meV_per_atom": 106, "magnetic_order": "none"}, "notes_on_the_results": {"notes": ["Without the coupling, neither edge is a threefold level that lies clear of the other bands, so no split-off energy is given.", "The remaining notes are on the crystal's structure and ground state.", "At its size, the gap in r²SCAN+rVV10 is typically 20 to 40% too narrow, by our tests, and can be under half the real one."]}, "run_times": {"this_property": ["r²SCAN single point (36 atoms, 24 k-points): 20 s on 4 vCPUs (AMD EPYC).", "r²SCAN single point (36 atoms, 72 k-points): 18 s on 16 vCPUs (AMD EPYC).", "r²SCAN single point with band energies, 3 runs (36 atoms, 24 k-points): from 11 s (bands at 33 k-points) to 17 s (bands at 55 k-points) on 16 vCPUs (AMD EPYC), summing to 39 s.", "r²SCAN+SOC single point with band energies (36 atoms, 24 k-points, with a search for the band edges over many further k-points): 35 s on 16 vCPUs (AMD EPYC).", "Together these used 26 vCPU-minutes."]}}